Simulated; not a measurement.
{"formula": "PaNpVO6", "space_group": "P-31c", "property": "orbital make-up of the electronic states", "method": {"name": "r²SCAN+U (U = 1 eV on Np and 1 eV on V), with Löwdin's projections of the states", "program": "dft", "known_error": "We haven't tested it with a U on an f shell, and without a U another choice of orbitals often changes a share by 10 to 60% of itself, and typically moves a centre by 0.1 eV, or by 0.3 for an early metal's d and 0.7 for a metal's p."}, "notes": ["The DFT code projects the states on free atoms' orbitals, made orthogonal by Löwdin's method, and our own script averages over energy, so counts and shares are approximate.", "A shell's centre is the mean energy of the middle 80% of its filled states, over all its element's atoms, and its marks are the means around their 10% and 90% points. Its count includes its share of the bonds, so a formally empty shell has one too.", "What a shell has below the lowest energy that is counted, as in the 2s bands of N, O and F, is left out, so its count can be short.", "Energies are from the valence-band top, and states are counted down to −12 eV. A shell may have gaps between its marks, so its centre is a mean and needn't be a level. Weight in a distant band can pull a mark far out, and the centre too.", "The U lowers the filled states of the shell that it acts on and raises the empty ones, so these figures depend on its size.", "In reality the 5f states of Pa and Np are much changed by spin–orbit coupling and by correlation, which are left out, so their figures are only a rough guide.", "The shares of the highest filled and the lowest empty state are means over any states that are degenerate with them. Those within 0.3 eV can differ, since a flatter band nearby can outweigh that state.", "The rest of the states lies in shells that aren't named, such as most elements' outer s, or in no orbital, as between the atoms. Most metals' empty p shells aren't projected on, so their neighbours' counts and shares take in part of that weight.", "The d shells of Pa and Np are wide enough to take in part of the neighbours' states, so their weight in the filled states can be too high.", "The remaining notes are on the crystal's structure and ground state.", "Few compounds of Pa have been made, so a missing competing phase is likelier than usual.", "The ground state's moments on neptunium are the spins alone, without the orbital moments that spin–orbit coupling brings. The real moments on neptunium, and their order, may be quite different, or they may vanish.", "In our tests on oxides, the gap in r²SCAN with a U missed measured ones by 0.5 eV on average, and was about as often too wide as too narrow.", "r²SCAN+U can choose the wrong magnetic order, or give one to a crystal that really has none."], "caution": "The crystal's structure or ground state is in some doubt; see the notes after the results.", "structure": {"cell": {"a": 5.447, "c": 9.634}, "sites": [["Pa", "2c", "1/3", "2/3", 0.25], ["Np", "2b", 0, 0, 0], ["V", "2d", "2/3", "1/3", 0.25], ["O", "12i", 0.0214, 0.3535, 0.6354]], "relaxed_in": "r²SCAN+U (U = 1 eV on Np and 1 eV on V)", "starting_structure": "a calculated one from the Alexandria database"}, "values": {"filled_shells": {"Pa 6d": {"electrons_per_atom": 1.6, "centre_eV": -4.9, "lower_mark_eV": -5.8, "upper_mark_eV": -3.1}, "Pa 5f": {"electrons_per_atom": 1.5, "centre_eV": -3.37, "lower_mark_eV": -4.9, "upper_mark_eV": -1.7}, "Np 6d": {"electrons_per_atom": 1.3, "centre_eV": -4.62, "lower_mark_eV": -5.7, "upper_mark_eV": -2.7}, "Np 5f": {"electrons_per_atom": 3.7, "centre_eV": -1.67, "lower_mark_eV": -3.9, "upper_mark_eV": -1.0}, "V 3d": {"electrons_per_atom": 3.1, "centre_eV": -2.46, "lower_mark_eV": -5.3, "upper_mark_eV": -0.3}, "O 2p": {"electrons_per_atom": 4.7, "centre_eV": -3.86, "lower_mark_eV": -5.5, "upper_mark_eV": -2.3}}, "shares_within_0.3_eV_of_the_valence_band_top_percent": {"V 3d": 60, "O 2p": 23, "Np 5f": 10, "Pa 5f": 3, "Np 6d": 1, "Pa 6d": 1, "the rest": 2}, "shares_within_0.3_eV_of_the_conduction_band_bottom_percent": {"V 3d": 58, "Np 5f": 24, "Pa 5f": 12, "O 2p": 4, "Np 6d": 2, "Pa 6d": 1, "the rest": 1}, "shares_of_the_highest_filled_state_percent": {"V 3d": 47, "O 2p": 29, "Np 5f": 17, "Pa 5f": 4, "Pa 6d": 2, "the rest": 2}, "shares_of_the_lowest_empty_state_percent": {"V 3d": 49, "Np 5f": 37, "Pa 5f": 12, "O 2p": 1, "the rest": 2}, "other_spins_edge_below_the_valence_band_top_eV": 1.63, "other_spins_edge_above_the_conduction_band_bottom_eV": 0.92, "top_and_bottom_have_opposite_spins": false}, "ground_state": {"method": "r²SCAN+U", "program": "dft", "energy_above_hull_meV_per_atom": 115, "magnetic_order": "ferromagnetic"}, "notes_on_the_results": {"notes": ["The remaining notes are on the crystal's structure and ground state.", "The gap depends on the magnetic order: on the k-points of the final runs in r²SCAN+U, an order with opposed spins at +8.4 meV per Np or V atom has a gap about 0.4 eV wider than the given order's.", "The electrons with a U may settle in several states, and this is the lowest that a search found in this cell."]}, "run_times": {"this_property": ["r²SCAN+U single point with density of states (18 atoms, 108 k-points, 864-point k-mesh for the density of states, spin-polarised): 26 s on 16 vCPUs (AMD EPYC)."]}}